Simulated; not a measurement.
{"formula": "Cd2Sn2Sb3P", "space_group": "C2", "property": "spontaneous polarisation and its reversal", "method": {"name": "r²SCAN+rVV10, with a search for a non-polar structure from which the Berry phase could be followed, at 0 K", "program": "The DFT code, with our own scripts for that search", "known_error": "The error of these figures isn't known, since our tests against measurement counted no such run."}, "notes": ["Of six far references that were found, DFT was given only the one that a learned potential, PET-OMat, chose after relaxing each itself. No value here is the potential's.", "References were sought only in the crystal's primitive cell. An antipolar order that needs a larger cell wasn't tried, and could lie far lower, even below the crystal.", "The search can miss a real ferroelectric, as in our tests it did NaNO₂, which reverses by turning its groups.", "The values leave out spin–orbit coupling."], "caution": "Some of these results are doubtful; see the notes after them.", "structure": {"cell": {"a": 13.976, "b": 6.402, "c": 6.34, "beta": 116.14}, "sites": [["Cd", "4c", 0.1145, 0, 0.841], ["Sn", "4c", 0.121, 0.4638, 0.3845], ["Sb", "2a", 0, 0.7268, 0], ["Sb", "4c", 0.2497, 0.7253, 0.758], ["P", "2b", 0, 0.2407, 0.5]], "relaxed_in": "r²SCAN+rVV10", "starting_structure": "a calculated one from the Open Quantum Materials Database"}, "values": {"spontaneous_polarisation_μC_per_cm2": null, "switching_barrier_upper_bound_meV_per_atom": null, "polar_well_depth_upper_bound_meV_per_atom": null, "ideal_switching_field_upper_bound_MV_per_cm": null}, "ground_state": {"method": "r²SCAN+rVV10", "program": "dft", "energy_above_hull_meV_per_atom": 17, "magnetic_order": "none"}, "notes_on_the_results": {"notes": ["This run failed a check, so its figures are only in these notes, as calculated, and aren't given as values. In r²SCAN+rVV10 the crystal's own gap is only 0.08 eV, under our limit of 0.15 eV, below which a Berry phase may not be converged. The non-polar structure that was found is so distant that, without a firm path to it, it says little of the polar well.", "No polarisation or barrier is given. The reference is a non-polar structure halfway to the reversed crystal, but it has no gap, or nearly none, in r²SCAN+rVV10 (whose gaps are usually too narrow). Each atom is taken straight to a nearby place of its kind in the reversed copy, so routes on which a group turns far, and most on which layers slide, aren't tried.", "Relaxed with its symmetry held, the reference has space group Immm, and came out 282 meV per atom above the crystal.", "With its own axes and origin, it has a = 4.914 Å, b = 5.782 Å and c = 14.428 Å, with Cd at 4i (0, 0, 0.4007), Sn at 4i (0, 0, 0.1306), Sb at 2b (0, 0.5, 0.5), Sb at 4j (0.5, 0, 0.2939) and P at 2d (0.5, 0, 0.5).", "The search found only far references, which take a large shear, or a shift of over 1.2 Å for some atom or 0.56 Å as a root mean square. A real crystal may well not switch by so long a route.", "The remaining notes are on the crystal's structure and ground state.", "In r²SCAN+rVV10, a gap as narrow as this crystal's is often half the real one, or less."]}, "run_times": {"this_property": ["The learned potential PET-OMat, screening of polarisation-switching paths (8 atoms, 6 paths): 16 s on 4 vCPUs (AMD EPYC).", "r²SCAN+rVV10 relaxation, 3 runs (8 atoms): from 18 s (480 k-points, 7 steps) to 27 s (147 k-points, 12 steps) on 16 vCPUs, summing to 66 s.", "Together these used 19 vCPU-minutes."]}}